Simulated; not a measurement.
{"formula": "Sc3P2", "space_group": "Pnma", "property": "pair of antisites", "of": {"defect": "P and Sc on each other's sites", "ends_as": "another defect, in which an exchanged atom lies far from the site that it was given", "charge": 0}, "method": {"name": "r²SCAN supercell, relaxed in a fixed cell", "program": "dft", "known_error": "It wasn't checked against measurement; in our tests larger cells changed it by up to 0.52 eV, and may change it by more where the two atoms aren't neighbours or leave their sites."}, "notes": ["Two nearby atoms of unlike elements, from among P and Sc, were exchanged in a supercell of 80 atoms that repeats every 10.3 Å, and all atoms were relaxed in the fixed cell.", "An element's sites are numbered in the order in which the structure lists them."], "caution": "Some of these results are doubtful; see the notes after them.", "values": {"energy_to_exchange_two_nearby_atoms_eV": 5.6}, "structure": {"cell": {"a": 6.948, "b": 3.773, "c": 14.422}, "sites": [["Sc", "4c", 0.0082, 0.25, 0.1033], ["Sc", "4c", 0.1625, 0.25, 0.723], ["Sc", "4c", 0.3645, 0.25, 0.9316], ["P", "4c", 0.1273, 0.25, 0.2941], ["P", "4c", 0.2557, 0.25, 0.5421]], "relaxed_in": "r²SCAN", "starting_structure": "a calculated one from the Materials Project"}, "ground_state": {"method": "r²SCAN", "program": "dft", "energy_above_hull_meV_per_atom": 0, "magnetic_order": "none"}, "notes_on_the_results": {"notes": ["The cheapest pair that stays exchanged is P1–Sc2 (2.77 Å), whose exchange takes 5.60 eV.", "The exchanged Sc ends 1.6 Å and the exchanged P ends 1.5 Å from the site that it was given, so the energy is that of what the swap turns into, and not of a plain pair of antisites. The distances that shorten by 0.4 Å or more, to under 3.6 Å, are 2 P–Sc from 3.35 to 2.49 Å, 1 P–Sc from 3.56 to 2.55 Å, 1 Sc–Sc from 4.55 to 3.14 Å, 1 P–Sc from 3.32 to 2.63 Å, 1 P–Sc from 4.03 to 2.69 Å, 1 P–Sc from 3.70 to 2.70 Å and 3 more, which may include new bonds. In all, 1 P and 1 Sc move by 1.5 to 1.6 Å.", "It has a moment of 0.62 μB.", "A learned potential (PET-OMat) gave DFT its first guesses, and found no other low minimum by pushing the atoms around this pair, leaving aside any in which it goes back. Also relaxed: P1–Sc3 (2.74 Å), 0.05 eV higher; P1–Sc1 (2.87 Å), 0.68 eV higher; P2–Sc3 (4.67 Å), 2.17 eV higher; P2–Sc1 (4.66 Å) from a pushed guess, 2.49 eV higher; P2–Sc3 (4.25 Å) from its first guess, 2.50 eV higher; P2–Sc2 (4.41 Å), 2.59 eV higher; P2–Sc1 (4.66 Å) from its first guess, 2.64 eV higher; P2–Sc3 (4.25 Å) from a pushed guess, 2.93 eV higher; P2–Sc2 (4.63 Å), 3.04 eV higher; P2–Sc2 (5.01 Å), 3.13 eV higher. Part of that comparison is only on the relaxation's coarser k-points. P2–Sc1 (2.65 Å), P2–Sc3 (2.74 Å), P2–Sc2 (2.69 Å), P2–Sc3 (2.61 Å), P2–Sc1 (2.73 Å), P1–Sc2 (2.60 Å) and P1–Sc1 (3.03 Å) don't count, since on relaxing one of the two atoms goes back to its own site. But the exchange of P2–Sc1 (2.65 Å) then leaves another defect, with an atom of P 2.1 Å from the nearest P site. That takes only about 4.6 eV, on the relaxation's k-points and with no further check, so the crystal may disorder more easily than its swap suggests. The relaxation kept any symmetry that the pair has, which may be all that stops its atoms from going back."]}, "run_times": {"this_property": ["The learned potential PET-OMat, relaxations of a supercell with an antisite pair, 2 runs (80 atoms): 78 s (6 defect positions) and 93 s (10 defect positions) on 16 vCPUs (AMD EPYC).", "r²SCAN relaxation in a fixed cell, 36 runs (80 atoms, 16 k-points): from 75 s (6 steps) to 9.5 min (spin-polarised, 6 steps) on 16 vCPUs (AMD EPYC), summing to 2.7 h.", "r²SCAN single point, 57 runs: from 22 s (20 atoms, 432 k-points) to 23 min (80 atoms, 108 k-points, spin-polarised) on 16 vCPUs (AMD EPYC), summing to 5.7 h.", "r²SCAN single point (20 atoms, 64 k-points): 18 s on 4 vCPUs (AMD EPYC).", "Together these used 135 vCPU-hours.", "Its runs, timed or not, include those on the perfect crystal."]}}